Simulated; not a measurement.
{"formula": "AgAuTe2", "space_group": "C2/m", "property": "Mössbauer parameters", "of": {"nucleus": "197Au"}, "method": {"name": "r²SCAN+rVV10", "program": "dft", "known_error": "Those of linear gold(I) were 11 to 38% too small, and those of square-planar gold(III) up to 1.9 mm/s off, most of all where the measured one is near zero."}, "notes": ["Spin–orbit coupling is left out, which can move the gradients at and beside Au and Te. In our tests it moved some heavy elements' by next to nothing, and Bi's in Bi₂Se₃ by over half."], "structure": {"cell": {"a": 7.434, "b": 4.093, "c": 7.002, "beta": 110.66}, "sites": [["Ag", "2a", 0, 0, 0], ["Au", "2d", 0, 0.5, 0.5], ["Te", "4i", 0.2959, 0, 0.7471]], "relaxed_in": "r²SCAN+rVV10", "starting_structure": "a calculated one from the Alexandria database"}, "values": {"sites": {"Au": {"isomer_shift_mm_per_s": null, "quadrupole_splitting_mm_per_s": -2.42, "Vzz_1e21_V_per_m2": -22.8, "asymmetry": 0.11, "Vzz_axis": "towards a neighbouring Te"}}}, "ground_state": {"method": "r²SCAN+rVV10", "program": "dft", "energy_above_hull_meV_per_atom": 63, "magnetic_order": "none"}, "notes_on_the_results": {"notes": ["The parameters are for atoms at rest. Velocities are for the γ ray of 77.3 keV. The splitting has the sign of eQVzz, for the ground level's tabulated quadrupole moment Q of +547 mb (Stone, IAEA, INDC(NDS)-0833, 2021).", "At Au the isomer shift comes out as +1.33 mm/s.", "By Löwdin's projections in the DFT code, Au's d orbitals hold 9.65 electrons, and dxy + dx²−y² − (dxz + dyz)/2 − dz² is +0.14, with z along the axis of Vzz. These counts move charge from anions to cations, so they compare only between sites with like neighbours, and to about 0.03 electron. A positive imbalance makes Vzz more positive, but uneven p orbitals, which aren't counted, often outweigh it.", "The isomer shift is against a source in Pt, from the density at the nucleus by a straight line that is fitted to the measured shifts of 12 sites. It misses those by nearly a fifth of their range, so the shift isn't given as a value."]}, "run_times": {"this_property": ["r²SCAN+rVV10 single point with electric field gradients (4 atoms, 10,976 k-points): 1.9 min on 16 vCPUs (Intel Xeon).", "r²SCAN+rVV10 single point with electric field gradients on a coarser k-mesh as a check (4 atoms, 4,000 k-points): 86 s on 4 vCPUs (Intel Xeon).", "r²SCAN+rVV10 single point (4 atoms, 2,048 k-points): 20 s on 16 vCPUs (Intel Xeon).", "Together these used 41 vCPU-minutes."]}}